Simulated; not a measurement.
{"formula": "AcSeS", "space_group": "P2_1/c", "property": "refractive index and optical absorption", "method": {"name": "r²SCAN+rVV10 by independent particles, moved to HSE06's gap, without excitons, local fields, phonons or spin–orbit coupling", "program": "dft", "known_error": "In our tests on 54 crystals with direct gaps over 1.2 eV, it missed the refractive index measured below the gap by 3% on average, while Abbe numbers were about a quarter too high, and absorption near the edge was often only half the measured."}, "notes": ["Local fields, which are strong in a molecule or a molecular ion, would lower the index most along its bonds, and can halve the birefringence."], "caution": "The crystal's structure or ground state is in some doubt; see the notes after the results.", "structure": {"cell": {"a": 8.655, "b": 4.292, "c": 8.569, "beta": 89.97}, "sites": [["Ac", "4e", 0.215, 0.218, 0.3719], ["Se", "4e", 0.4983, 0.6738, 0.3845], ["S", "4e", 0.1341, 0.7409, 0.1254]], "relaxed_in": "r²SCAN+rVV10", "starting_structure": "a guess, made by putting other elements into another crystal's structure, and relaxing or resizing it with learned potentials"}, "values": {"refractive_index_at_long_wavelengths": 2.96, "electronic_permittivity": 8.75, "refractive_index_at_589_nm": 4.5, "refractive_index_at_589_nm_by_polarisation": {"along a": 2.68, "along b": 4.5, "along c": 5.77}, "birefringence_at_long_wavelengths": 0.755, "birefringence_at_589_nm": 3.091, "abbe_number": null, "onset_of_direct_absorption_at_1_per_μm_eV": 2.1, "onset_above_band_gap_eV": 1.34, "onset_of_direct_absorption_at_10_per_μm_eV": 2.13, "direct_absorption_at_589_nm_per_μm": 2.0, "efficiency_of_an_ideal_solar_cell_0.5_μm_thick_by_direct_absorption_percent": 5.0}, "ground_state": {"method": "r²SCAN+rVV10", "program": "dft", "energy_above_hull_meV_per_atom": 0, "magnetic_order": "none"}, "notes_on_the_results": {"notes": ["Every transition is moved up by 0.46 eV, which makes the least direct gap 1.95 eV, as in HSE06. The band gap in HSE06 is 0.75 eV, and without phonons nothing is absorbed between the two.", "The transition across r²SCAN+rVV10's least direct gap, at Γ, is forbidden or nearly so: its Kane energy 2|p|²/m is under 0.01 eV. The first transition at that point whose mean Kane energy is 1 eV or more lies 1.11 eV higher.", "Some polarisation reaches 1 per μm at 2.09 eV, and at 2.77 eV all of them do, a spread of 0.68 eV. The first polarisation lies along c and the last along a, 89° apart.", "Up to 9 eV, the mean ε₂, smoothed by 0.1 eV, has peaks of 11 at 2.4 eV and 11 at 6.4 eV.", "Light of 589 nm lies above the direct gap, so the index there is the real part of a complex one, which we haven't tested and which can change fast with the wavelength. The mean index doesn't rise from 656 nm to 486, where it is 3.59 and 2.70, so it has no Abbe number.", "Sunlight (AM1.5G) offers 57.6 mA/cm² above the band gap of 0.75 eV, of which a film 500 nm thick on a mirror, with no reflection at its front, absorbs 12.6 by direct transitions. With only the radiative loss of a perfect absorber with that gap, a film's efficiency would be 5.0%. With so indirect a gap a real film also absorbs with a phonon's help, as silicon does, and could be far more efficient.", "The onsets share the error of HSE06's gap. In our tests on 27 semiconductors to which it gave under 1 eV, HSE06 missed the measured gap by 0.2 eV on average.", "The remaining notes are on the crystal's structure and ground state.", "In r²SCAN+rVV10, a gap as narrow as this crystal's is often half the real one, or less."]}, "run_times": {"this_property": ["HSE06 single point with band energies (12 atoms, 48 k-points, bands at 3 k-points): 39 s on 32 vCPUs (Intel Xeon).", "r²SCAN+rVV10 single point with independent-particle optics (12 atoms, 96 k-points, 106 empty bands, k·p interpolation between the k-points): 46 min on 4 vCPUs (Intel Xeon).", "r²SCAN+rVV10 single point with independent-particle optics (12 atoms, 96 k-points, 1 k-point for the optics, 67 empty bands): 27 s on 16 vCPUs (Intel Xeon).", "Together these used 3.5 vCPU-hours."]}}